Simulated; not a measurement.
{"formula": "LaIn3Te4", "space_group": "R-3m", "property": "plasma frequency and Fermi velocity", "method": {"name": "r²SCAN+rVV10", "program": "The DFT code and BoltzTraP2 26.3.1", "known_error": "In our tests on 28 metals, its plasma frequencies missed the measured ones by 13% in the median and were mostly too high, most of all in the magnets Fe and FeSn, at 1.7 and 2.6 times the measured."}, "notes": ["BoltzTraP2 interpolated the bands from 228 irreducible k-points. The sums over the Fermi surface are at 300 K, without spin–orbit coupling. The plasma frequency is Drude's, unscreened. All electrons are taken to have one mean free path λ, which isn't calculated. Correlations that make electrons heavier are left out."], "structure": {"cell": {"a": 4.484, "c": 45.494}, "sites": [["La", "3a", 0, 0, 0], ["In", "3b", 0, 0, 0.5], ["In", "6c", 0, 0, 0.2444], ["Te", "6c", 0, 0, 0.1297], ["Te", "6c", 0, 0, 0.3753]], "relaxed_in": "r²SCAN+rVV10", "starting_structure": "a calculated one from the Alexandria database"}, "values": {"plasma_frequency_eV": 1.56, "rms_fermi_velocity_1e5_m_per_s": 4.05, "resistivity_times_mean_free_path_1e-16_ohm_m2": 87.3, "lowest_plasma_frequency_eV": 0.72, "highest_plasma_frequency_eV": 1.85, "resistivity_times_mean_free_path_along_best_axis_1e-16_ohm_m2": 64.1, "resistivity_times_mean_free_path_along_worst_axis_1e-16_ohm_m2": 315}, "ground_state": {"method": "r²SCAN+rVV10", "program": "dft", "energy_above_hull_meV_per_atom": 118, "magnetic_order": "none"}, "notes_on_the_results": {"notes": ["The plasma frequency is 1.85 eV in the ab plane and 0.72 along c, with a root mean square of 1.56. On their own k-mesh, these sums have 0.19 states per eV and atom at the Fermi level.", "The resistivity times λ is 64.1 × 10⁻¹⁶ Ω m² in the ab plane and 315 along c, with a harmonic mean of 87.3."]}, "run_times": {"this_property": ["r²SCAN+rVV10 single point with band energies (8 atoms, 196 k-points, bands at 33 k-points): 17 s on 4 vCPUs (AMD EPYC).", "r²SCAN+rVV10 single point with band energies, 4 runs (8 atoms, 196 k-points): from 8 s (bands at 104 k-points) to 20 s (bands at 320 k-points) on 16 vCPUs (AMD EPYC), summing to 61 s.", "BoltzTraP2, band interpolation and Boltzmann transport, 3 runs (8 atoms, 3 bands): from 2 s (33 irreducible k-points) to 2 s (228 irreducible k-points) on 4 vCPUs (AMD EPYC), summing to 6 s.", "Together these used 18 vCPU-minutes."]}}